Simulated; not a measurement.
{"formula": "LiReO4", "space_group": "P-1", "property": "electric field gradients and quadrupole couplings", "method": {"name": "r²SCAN", "program": "dft", "known_error": "In our tests on 74 crystals, 83 quadrupole couplings of various elements lay typically 10% from the measured ones, and within 25% four times in five, though small ones can be far off."}, "notes": ["The gradients are for atoms at rest. Vzz is the tensor's principal value of largest size. A coupling is the size of eQVzz/h, for the isotope's tabulated quadrupole moment Q (Stone, IAEA, INDC(NDS)-0833, 2021). A site's number counts its element's sites in the structure's order. The gradients are calculated with harder PAW data than usual, which can change the gradients at elements other than Re by about a tenth.", "Spin–orbit coupling is left out, which can move the gradients at and beside Re. In our tests it moved some heavy elements' by next to nothing, and Bi's in Bi₂Se₃ by over half.", "The remaining notes are on the crystal's structure and ground state.", "The gap in r²SCAN is typically 20 to 30% too narrow, by our tests."], "caution": "Some of these results are doubtful; see the notes after them.", "structure": {"cell": {"a": 6.907, "b": 8.411, "c": 9.675, "alpha": 96.77, "beta": 106.96, "gamma": 101.44}, "sites": [["Li", "2i", 0.0345, 0.1187, 0.2858], ["Li", "2i", 0.2547, 0.6986, 0.9104], ["Li", "2i", 0.4648, 0.3091, 0.509], ["Re", "2i", 0.0243, 0.2937, 0.6219], ["Re", "2i", 0.2973, 0.4046, 0.1598], ["Re", "2i", 0.4946, 0.0074, 0.2441], ["O", "2i", 0.0181, 0.1198, 0.7011], ["O", "2i", 0.0576, 0.279, 0.147], ["O", "2i", 0.1376, 0.2767, 0.4837], ["O", "2i", 0.1606, 0.4673, 0.7541], ["O", "2i", 0.2279, 0.6916, 0.4559], ["O", "2i", 0.2513, 0.5687, 0.0766], ["O", "2i", 0.2707, 0.8728, 0.7574], ["O", "2i", 0.344, 0.9103, 0.0691], ["O", "2i", 0.3582, 0.1296, 0.3173], ["O", "2i", 0.4296, 0.297, 0.0719], ["O", "2i", 0.4457, 0.478, 0.3431], ["O", "2i", 0.4544, 0.1394, 0.6504]], "relaxed_in": "r²SCAN", "starting_structure": "a measured one from the Crystallography Open Database"}, "values": {"sites": {"Li1": {"Vzz_1e21_V_per_m2": 0.074, "asymmetry": 0.53, "isotope": "7Li", "quadrupole_coupling_size_MHz": 0.072, "highest_NQR_line_MHz": 0.038}, "Li2": {"Vzz_1e21_V_per_m2": -0.012, "asymmetry": 0.86, "isotope": "7Li", "quadrupole_coupling_size_MHz": 0.012, "highest_NQR_line_MHz": 0.007}, "Li3": {"Vzz_1e21_V_per_m2": -0.037, "asymmetry": 0.94, "isotope": "7Li", "quadrupole_coupling_size_MHz": 0.036, "highest_NQR_line_MHz": 0.021}, "Re1": {"Vzz_1e21_V_per_m2": 4.49, "asymmetry": 0.22, "Vzz_axis": "towards a neighbouring O", "isotope": "187Re", "quadrupole_coupling_size_MHz": 211, "highest_NQR_line_MHz": 62.6}, "Re2": {"Vzz_1e21_V_per_m2": 6.98, "asymmetry": 0.39, "Vzz_axis": "towards a neighbouring O", "isotope": "187Re", "quadrupole_coupling_size_MHz": 327, "highest_NQR_line_MHz": 95.5}, "Re3": {"Vzz_1e21_V_per_m2": 4.36, "asymmetry": 0.96, "Vzz_axis": "at 59° to its shortest bond (to O)", "isotope": "187Re", "quadrupole_coupling_size_MHz": 205, "highest_NQR_line_MHz": 54.5}, "O1": {"Vzz_1e21_V_per_m2": 2.81, "asymmetry": 0.29, "isotope": "17O", "quadrupole_coupling_size_MHz": 1.74, "highest_NQR_line_MHz": 0.513}, "O2": {"Vzz_1e21_V_per_m2": 3.52, "asymmetry": 0.26, "isotope": "17O", "quadrupole_coupling_size_MHz": 2.18, "highest_NQR_line_MHz": 0.645}, "O3": {"Vzz_1e21_V_per_m2": 3.39, "asymmetry": 0.1, "isotope": "17O", "quadrupole_coupling_size_MHz": 2.1, "highest_NQR_line_MHz": 0.629}, "O4": {"Vzz_1e21_V_per_m2": 2.57, "asymmetry": 0.19, "isotope": "17O", "quadrupole_coupling_size_MHz": 1.59, "highest_NQR_line_MHz": 0.473}, "O5": {"Vzz_1e21_V_per_m2": 2.7, "asymmetry": 0.19, "isotope": "17O", "quadrupole_coupling_size_MHz": 1.67, "highest_NQR_line_MHz": 0.498}, "O6": {"Vzz_1e21_V_per_m2": 2.43, "asymmetry": 0.37, "isotope": "17O", "quadrupole_coupling_size_MHz": 1.5, "highest_NQR_line_MHz": 0.44}, "O7": {"Vzz_1e21_V_per_m2": 3.42, "asymmetry": 0.32, "isotope": "17O", "quadrupole_coupling_size_MHz": 2.12, "highest_NQR_line_MHz": 0.623}, "O8": {"Vzz_1e21_V_per_m2": 2.43, "asymmetry": 0.56, "isotope": "17O", "quadrupole_coupling_size_MHz": 1.5, "highest_NQR_line_MHz": 0.428}, "O9": {"Vzz_1e21_V_per_m2": 3.71, "asymmetry": 0.14, "isotope": "17O", "quadrupole_coupling_size_MHz": 2.29, "highest_NQR_line_MHz": 0.686}, "O10": {"Vzz_1e21_V_per_m2": 2.75, "asymmetry": 0.1, "isotope": "17O", "quadrupole_coupling_size_MHz": 1.7, "highest_NQR_line_MHz": 0.51}, "O11": {"Vzz_1e21_V_per_m2": 3.31, "asymmetry": 0.32, "isotope": "17O", "quadrupole_coupling_size_MHz": 2.05, "highest_NQR_line_MHz": 0.603}, "O12": {"Vzz_1e21_V_per_m2": 2.45, "asymmetry": 0.34, "isotope": "17O", "quadrupole_coupling_size_MHz": 1.52, "highest_NQR_line_MHz": 0.445}}}, "ground_state": {"method": "r²SCAN", "program": "dft", "energy_above_hull_meV_per_atom": 0, "magnetic_order": "none"}, "notes_on_the_results": {"notes": ["By Löwdin's projections, Re1's d orbitals hold 4.58 electrons, and dxy + dx²−y² − (dxz + dyz)/2 − dz² is +0.01, with z along the axis of Vzz; Re2's d orbitals hold 4.57 electrons, and dxy + dx²−y² − (dxz + dyz)/2 − dz² is +0.01, with z along the axis of Vzz; Re3's d orbitals hold 4.57 electrons, and dxy + dx²−y² − (dxz + dyz)/2 − dz² is 0.00, with z along the axis of Vzz. These counts move charge from anions to cations, so they compare only between sites with like neighbours, and to about 0.03 electron. A positive imbalance makes Vzz more positive, but uneven p orbitals, which aren't counted, often outweigh it.", "Where the asymmetry is near 1, Vzz's sign and axis say little."]}, "run_times": {"this_property": ["r²SCAN single point with electric field gradients (36 atoms, 90 k-points, 800 eV cutoff): 65 s on 16 vCPUs (AMD EPYC).", "r²SCAN single point (36 atoms, 90 k-points): 37 s on 16 vCPUs (AMD EPYC).", "Together these used 27 vCPU-minutes."]}}